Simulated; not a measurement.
{"formula": "SbF3", "space_group": "Ama2", "property": "relaxed structure and ground state", "method": {"name": "r²SCAN+D3", "program": "dft", "in_general": "The crystal is relaxed with density functional theory in a plane-wave PAW code, using r²SCAN+D3, with spin. That is r²SCAN, a meta-GGA functional, with the D3(BJ) correction for dispersion forces. DFT starts from a learned potential's guess (PET-MAD or PET-OMat) where that lies near the starting structure, and from the starting structure too where the guess goes far. A few collinear magnetic orders are tried wherever a moment survives, and the relaxation keeps the starting symmetry unless such an order lowers it. All this is at 0 K, for perfectly ordered crystals, without zero-point energy, spin–orbit coupling or a Hubbard U. D3 adds an attraction between pairs of atoms, whose strength goes by their elements and their numbers of neighbours. It is used with Becke–Johnson damping and without its three-body term. D4 has one, but its pair terms differ too, since they depend on charges and have other fitted numbers. In the binding between layers, chains or molecules, that difference outweighed the triples in about half of 38 crystals that we compared. For some elements the pairs' strength can change abruptly with the number of neighbours, which put steps of up to 75 meV per atom in the energies of their measured crystals as we scaled the cells. Such steps turned up with Cr, Mn, Fe, Co, Ni, Ge, Mo, Tc, Ru, Pd, In, Sn, W, Re, Tl and Pb, though seldom with some of them."}, "values": {"volume_Å3_per_atom": 15.88, "density_g_per_cm3": 4.67, "formation_energy_eV_per_atom": -2.488, "band_gap_eV": 5.07, "least_direct_gap_eV": 5.55, "magnetic_order": "none"}, "structure": {"cell": {"a": 7.203, "b": 7.342, "c": 4.804}, "sites": [["Sb", "4b", 0.25, 0.2071, 0], ["F", "4b", 0.25, 0.4589, 0.141], ["F", "8c", 0.0704, 0.2936, 0.7219]], "relaxed_in": "r²SCAN+D3", "starting_structure": "a measured one from the Crystallography Open Database", "before_relaxation": {"space_group": "Ama2", "cell": {"a": 7.26, "b": 7.46, "c": 4.95}, "sites": [["Sb", "4b", 0.25, 0.2138, 0], ["F", "4b", 0.25, 0.4474, 0.153], ["F", "8c", 0.0685, 0.294, 0.7398]]}}, "measured": ["Measured at an unlisted temperature: a = 7.260 Å, b = 7.460 Å and c = 4.950 Å (Journal of the Chemical Society A: Inorganic, Physical, Theoretical, page 2751, 1970; COD 1527327). The relaxed volume is 5.2% smaller. In the measured cell, the relaxed fractional coordinates put every atom within 0.09 Å of its measured place. One Sb atom's 3 nearest F in the measured crystal lie at a mean of 1.92 Å, and in the relaxed one the same atoms lie at a mean of 1.97 Å. Either the calculation or the measurement may be at fault, since published coordinates are often much less sure than the cell."], "notes_on_the_results": {"notes": ["Relaxed SbF₃: space group Ama2, 8 atoms in the primitive cell, 15.88 Å³ per atom, 4.67 g/cm³", "Neighbours: Sb has 6 F (3 at 1.97, 1 at 2.51 and 2 at 2.54 Å) [SbF₃ trigonal pyramid]. F1 has 2 Sb at 1.97 and 2.51 Å (157° apart). F2 has 2 Sb at 1.97 and 2.54 Å (152° apart).", "The strongest bonds, judged by their lengths, form chains, and the shortest contact between those is Sb–F at 2.54 Å.", "Formation energy: −2.488 eV per atom, from rhombohedral Sb (space group R-3m) and F₂ molecules.", "Magnetism: no moments survive from a start with parallel spins.", "Band gap (r²SCAN+D3): 5.07 eV, indirect, from the zone-boundary point k = (0, 1, 0) to Γ. The least direct gap is 5.55 eV, at Γ. Here k is in the reciprocal axes of the conventional cell."]}, "run_times": {"this_calculation": ["r²SCAN+D3 single point (8 atoms, 96 k-points, spin-polarised): 12 s on 4 vCPUs (AMD EPYC).", "r²SCAN+D3 relaxation (8 atoms, 96 k-points, 10 steps): 21 s on 4 vCPUs (AMD EPYC).", "r²SCAN+D3 relaxation (8 atoms, 288 k-points, 2 steps): 5 s on 16 vCPUs (Intel Xeon).", "r²SCAN+D3 single point with band energies, 2 runs (8 atoms, 96 k-points): 8 s (bands at 18 k-points) and 10 s (bands at 78 k-points) on 4 vCPUs (AMD EPYC).", "s-dftd3, D3 dispersion energies at several volumes (8 atoms): 1 s on 4 vCPUs (AMD EPYC).", "Together these used 4.8 vCPU-minutes."]}}